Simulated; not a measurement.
{"formula": "Y4ScMg", "space_group": "P4/mmm", "property": "orbital make-up of the electronic states", "method": {"name": "r²SCAN, with Löwdin's projections of the states", "program": "our DFT code", "known_error": "In our tests on 61 crystals, our DFT code and VASP agreed within 0.05 eV on a centre and 1 point on a share nine times in ten, but another choice of orbitals often changes a share by 10 to 60% of itself, and typically moves a centre by 0.1 eV, or by 0.3 for an early metal's d and 0.7 for a metal's p."}, "notes": ["Our DFT code projects the states on free atoms' orbitals, made orthogonal by Löwdin's method, and our own script averages over energy, so counts and shares are approximate.", "A shell's centre is the mean energy of the middle 80% of its filled states, over all its element's atoms, and its marks are the means around their 10% and 90% points. Its count includes its share of the bonds, so a formally empty shell has one too.", "Energies are from the Fermi level, and states are counted down to −17 eV. A shell may have gaps between its marks, so its centre is a mean and needn't be a level. Weight in a distant band can pull a mark far out, and the centre too.", "Densities of states are of both spins, and are converged to about 5%, except beside narrow peaks and in dips. Those at the Fermi level are averaged over about 0.1 eV, so beside a steep edge they take in its tail.", "The rest of the states lies in shells that aren't named, such as most elements' outer s, or in no orbital, as between the atoms. Most metals' empty p shells aren't projected on, so their neighbours' counts and shares take in part of that weight.", "The d shells of Y and Sc are wide enough to take in part of the neighbours' states, so their weight in the filled states and at the Fermi level can be too high.", "The remaining notes are on the crystal's structure and ground state.", "r²SCAN can give a metal moments that are too large, or that the real one lacks, and can choose the wrong order."], "values": {"filled_shells": {"Y 4d": {"electrons_per_atom": 2.2, "centre_eV": -0.92, "lower_mark_eV": -2.2, "upper_mark_eV": -0.2}, "Sc 3d": {"electrons_per_atom": 1.7, "centre_eV": -0.79, "lower_mark_eV": -1.8, "upper_mark_eV": -0.2}}, "states_at_the_fermi_level_per_eV_per_atom": 0.98, "mean_states_per_eV_per_atom_in_ranges_from_the_fermi_level": {"−1.5 to 0 eV": 1.12, "−0.3 to 0 eV": 1.13, "0 to 0.3 eV": 0.88, "0 to 1.5 eV": 1.2}, "shares_at_the_fermi_level_percent": {"Y 4d": 62, "Sc 3d": 15, "the rest": 23}, "states_at_the_fermi_level_per_eV_per_atom_of_its_element": {"Y 4d": 0.91, "Sc 3d": 0.89}}, "structure": {"cell": {"a": 3.668, "c": 13.536}, "sites": [["Y", "2g", 0, 0, 0.3453], ["Y", "2h", 0.5, 0.5, 0.1666], ["Sc", "1a", 0, 0, 0], ["Mg", "1d", 0.5, 0.5, 0.5]], "relaxed_in": "r²SCAN", "starting_structure": "a calculated one from the Alexandria database"}, "ground_state": {"method": "r²SCAN", "program": "our DFT code", "energy_above_hull_meV_per_atom": 45, "magnetic_order": "ferrimagnetic"}, "notes_on_the_results": {"notes": ["Within 1.5 eV of the Fermi level the density of states, per eV and atom and averaged over about 0.1 eV, is highest (1.95) at +1.05 eV. Within 1.5 eV of the Fermi level it is lowest (0.72) at the lower end of that range."]}, "run_times": {"this_property": ["Our DFT code, r²SCAN single point with density of states, 2 runs (6 atoms, 300 k-points, 1,620-point k-mesh for the density of states, spin-polarised): 23 to 34 s each on 16 vCPUs (AMD EPYC)."]}}